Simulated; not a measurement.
{"formula": "SrNbSi2O7", "space_group": "C2", "property": "orbital make-up of the electronic states", "method": {"name": "r²SCAN, with Löwdin's projections of the states", "program": "our DFT code", "known_error": "In our tests on 61 crystals, our DFT code and VASP agreed within 0.05 eV on a centre and 1 point on a share nine times in ten, but another choice of orbitals often changes a share by 10 to 60% of itself, and typically moves a centre by 0.1 eV, or by 0.3 for an early metal's d and 0.7 for a metal's p."}, "notes": ["Our DFT code projects the states on free atoms' orbitals, made orthogonal by Löwdin's method, and our own script averages over energy, so counts and shares are approximate.", "A shell's centre is the mean energy of the middle 80% of its filled states, over all its element's atoms, and its marks are the means around their 10% and 90% points. Its count includes its share of the bonds, so a formally empty shell has one too.", "What a shell has below the lowest energy that is counted, as in the 2s bands of N, O and F, is left out, so its count can be short.", "Energies are from the valence-band top, and states are counted down to −12 eV. A shell may have gaps between its marks, so its centre is a mean and needn't be a level. Weight in a distant band can pull a mark far out, and the centre too.", "The shares of the highest filled and the lowest empty state are means over any states that are degenerate with them. Those within 0.3 eV can differ, since a flatter band nearby can outweigh that state.", "The rest of the states lies in shells that aren't named, such as most elements' outer s, or in no orbital, as between the atoms. Most metals' empty p shells aren't projected on, so their neighbours' counts and shares take in part of that weight.", "The empty d shell of Sr is projected on for the shares, and not for the counts.", "The d shell of Sr is wide enough to take in part of the neighbours' states, so its weight in the filled states can be too high.", "The remaining notes are on the crystal's structure and ground state.", "r²SCAN can choose the wrong magnetic order, or give one to a crystal that really has none."], "caution": "The crystal's structure or ground state is in some doubt; see the notes after the results.", "structure": {"cell": {"a": 6.96, "b": 8.612, "c": 4.672, "beta": 98.6}, "sites": [["Sr", "2a", 0, 0, 0], ["Nb", "2a", 0, 0.6016, 0], ["Si", "4c", 0.2109, 0.2758, 0.4279], ["O", "2b", 0, 0.2056, 0.5], ["O", "4c", 0.1387, 0.7821, 0.2772], ["O", "4c", 0.1763, 0.4358, 0.2456], ["O", "4c", 0.2134, 0.6403, 0.7779]], "relaxed_in": "r²SCAN", "starting_structure": "a calculated one from the Alexandria database"}, "values": {"filled_shells": {"Nb 4d": {"electrons_per_atom": 2.8, "centre_eV": -5.01, "lower_mark_eV": -8.6, "upper_mark_eV": 0.0}, "Si 3p": {"electrons_per_atom": 0.9, "centre_eV": -7.36, "lower_mark_eV": -9.2, "upper_mark_eV": -4.9}, "O 2p": {"electrons_per_atom": 5.1, "centre_eV": -5.74, "lower_mark_eV": -8.6, "upper_mark_eV": -3.8}}, "shares_within_0.3_eV_of_the_valence_band_top_percent": {"Nb 4d": 76, "O 2p": 18, "Si 3p": 2, "Sr 4d": 1, "the rest": 4}, "shares_within_0.3_eV_of_the_conduction_band_bottom_percent": {"Nb 4d": 74, "O 2p": 17, "Si 3p": 3, "Sr 4d": 1, "the rest": 4}, "shares_of_the_highest_filled_state_percent": {"Nb 4d": 75, "O 2p": 19, "Si 3p": 2, "the rest": 3}, "shares_of_the_lowest_empty_state_percent": {"Nb 4d": 74, "O 2p": 14, "Si 3p": 5, "Sr 4d": 2, "the rest": 6}, "other_spins_edge_below_the_valence_band_top_eV": 3.33, "other_spins_edge_above_the_conduction_band_bottom_eV": 0.49, "top_and_bottom_have_opposite_spins": false}, "ground_state": {"method": "r²SCAN", "program": "our DFT code", "energy_above_hull_meV_per_atom": 65, "magnetic_order": "ferromagnetic", "kind_of_order_is_decided_in_this_method": false}, "notes_on_the_results": {"notes": ["The remaining notes are on the crystal's structure and ground state.", "The magnetic order is undecided, since the lowest states are too close to rank with confidence.", "The gap depends on the order: in r²SCAN and on the same k-points, another state, with opposed spins and no net moment, has a gap that is 0.08 eV wider.", "Without a U, the gap in r²SCAN of a compound with moments on an open d shell can be several times too narrow."]}, "run_times": {"this_property": ["Our DFT code, r²SCAN single point with density of states, 2 runs (11 atoms, 252 k-points, 1,452-point k-mesh for the density of states, spin-polarised): 76 to 84 s each on 16 vCPUs (AMD EPYC).", "Of these, the runs added for the analysis of the shells (methods run: r²SCAN) used 22 vCPU-minutes.", "Of these, the runs added for the analysis of the band edges (methods run: r²SCAN) used 20 vCPU-minutes.", "A calculation may also rest on runs that weren't added for it."]}}